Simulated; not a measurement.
{"material": "amorphous Ta₂O₅ on Ga₂AsSb", "family": "amorphous insulators on silicon, germanium and other cubic channels", "design": {"channel": "Ga2AsSb", "host": "Ta", "guest": null, "share": 0.2, "nitrogen": 0}, "what": "one periodic stack of amorphous Ta₂O₅ and Ga₂AsSb(001), with two interfaces", "formula": "Ga48Ta38As20O107Sb20", "method": "A stack is periodic, with two abrupt interfaces on Ga₂AsSb(001), and has no native oxide, interlayer, hydrogen or fixed charge. Both of the channel's faces end in Ga. The insulator has just enough extra anions to take the electrons of the faces' cut bonds. The channel is an unstrained, ordered cell of eight atoms, and not a random alloy. The insulator was melted and quenched between the faces by the learned potential PET-MAD, with every mass set to 25 u, under restraints that keep the channel whole, its back bonds free of anions, the anions apart and the film unpolarised. Then r²SCAN relaxed it for up to about eight steps at one k-point, with the channel's inner planes held, and lined up the two sides by the potentials at their atoms. The insulator's edges are medians over 6 cells of the glass alone, which PET-MAD quenched and r²SCAN relaxed. They are from PBE0 with 1/ε∞ of exact exchange, in one snapshot of PET-MAD's zero-point and 300 K vibrations. The channel's edges are HSE06's at r²SCAN's lattice, with the valence edge raised as spin–orbit coupling raises r²SCAN's. The code is our DFT code, but for the channel's lattice and spin–orbit shift and the glass's ε∞, which are VASP's.", "check_against_measurements": {"summary": "This method failed its check, against internal photoemission from one group on 12 channels and photoemission from seven groups on silicon. Between channels, a change in the insulator's conduction edge over the channel's valence edge was 0.68 eV off (root mean square), where 0.5 was allowed and predicting no change gives 0.70. A change of insulator was 0.69 eV off for electrons, against 0.64, and 0.87 for holes, against 0.92. Without silica, both were about twice as far off as predicting no change. Against internal photoemission, the conduction edges of insulators other than silica lay 0.5 eV too low on silicon, on average, and 0.5 eV too high on germanium. Barriers for holes were 0.7 eV too high on average, and Al₂O₃'s and HfO₂'s on silicon 0.9 to 2.3 eV too high. Nine of the alloy channels weren't compared, SiGe among them. The channel's gap, which the barrier for electrons subtracts, is unchecked, as are the density, the permittivity and the bonds.", "properties": {}}, "caveats": ["The potential feels no long-range field, and it sets where the ions near the interface end up, and so the interface's dipole. Melting eight pairs again in r²SCAN moved their mean barriers by up to 0.7 eV, and the standard errors leave that out.", "A stack has a gap if r²SCAN gives it over 0.3 eV at its one k-point. The others are averaged in, and the mean is unsound if they are the majority.", "By our own rule, a cell is partly crystallised if its cations' strongest Bragg peak is over half a perfect crystal's. Glassy ones have 0.15 to 0.4 of it, and some lie between.", "The hybrid's gaps of these glasses can miss those of real films by about 2 eV either way. Silica's is 9.9 eV against a measured 8.9 (Afanas'ev and Stesmans, 2000)."], "this_stack": {"electron_barrier_ev": 1.484, "hole_barrier_ev": 3.79, "r2scan_gap_at_one_k_point_ev": 0.899}, "mean_of_all_stacks": {"electron_barrier_ev": 1.516, "hole_barrier_ev": 3.758, "percent_with_a_gap": 100.0}, "partly_crystallised": false, "strongest_bragg_peak_of_the_cations": 0.318, "mean_atom_of_the_channel_faces": {"bonds_to_insulator_anions": 2.125, "bonds_to_insulator_cations": 0.0, "bonds_along_the_face": 0.0, "share_with_under_four_bonds": 0.062}, "largest_force_left_ev_angstrom": 0.08, "quench_ps": 13.8, "structure_from_learned_potential": {"lattice_angstrom": [[11.814, 0.0, 0.0], [0.0, 11.814, 0.0], [0.0, 0.0, 32.385]], "sites_fractional": [["Ga", 0.9881, 0.9542, 0.4543], ["Ga", 0.2325, 0.2965, 0.4739], ["Ga", 0.0399, 0.5467, 0.4553], ["Ga", 0.2235, 0.7502, 0.444], ["Ga", 0.4647, 0.9253, 0.4594], ["Ga", 0.6869, 0.2201, 0.4517], ["Ga", 0.4694, 0.4476, 0.4574], ["Ga", 0.7796, 0.7812, 0.4523], ["As", 0.1265, 0.3813, 0.4147], ["Sb", 0.3691, 0.1118, 0.4125], ["As", 0.1109, 0.8722, 0.4001], ["Sb", 0.3773, 0.6165, 0.4123], ["As", 0.6085, 0.3675, 0.4082], ["Sb", 0.8692, 0.1221, 0.4185], ["As", 0.627, 0.8729, 0.4104], ["Sb", 0.874, 0.6204, 0.4097], ["Ga", 0.0057, 0.2494, 0.3691], ["Ga", 0.24, 0.0022, 0.3635], ["Ga", 0.0004, 0.7397, 0.3611], ["Ga", 0.2428, 0.5, 0.3654], ["Ga", 0.4946, 0.232, 0.3642], ["Ga", 0.7385, 0.0028, 0.3662], ["Ga", 0.5113, 0.7458, 0.3657], ["Ga", 0.7365, 0.4968, 0.3652], ["As", 0.125, 0.125, 0.3192], ["Sb", 0.375, 0.375, 0.3192], ["As", 0.125, 0.625, 0.3192], ["Sb", 0.375, 0.875, 0.3192], ["As", 0.625, 0.125, 0.3192], ["Sb", 0.875, 0.375, 0.3192], ["As", 0.625, 0.625, 0.3192], ["Sb", 0.875, 0.875, 0.3192], ["Ga", 0.0087, 0.0, 0.2736], ["Ga", 0.2413, 0.25, 0.2736], ["Ga", 0.0087, 0.5, 0.2736], ["Ga", 0.2413, 0.75, 0.2736], ["Ga", 0.5087, 0.0, 0.2736], ["Ga", 0.7413, 0.25, 0.2736], ["Ga", 0.5087, 0.5, 0.2736], ["Ga", 0.7413, 0.75, 0.2736], ["As", 0.125, 0.375, 0.228], ["Sb", 0.375, 0.125, 0.228], ["As", 0.125, 0.875, 0.228], ["Sb", 0.375, 0.625, 0.228], ["As", 0.625, 0.375, 0.228], ["Sb", 0.875, 0.125, 0.228], ["As", 0.625, 0.875, 0.228], ["Sb", 0.875, 0.625, 0.228], ["Ga", 0.0087, 0.25, 0.1824], ["Ga", 0.2413, 0.0, 0.1824], ["Ga", 0.0087, 0.75, 0.1824], ["Ga", 0.2413, 0.5, 0.1824], ["Ga", 0.5087, 0.25, 0.1824], ["Ga", 0.7413, 0.0, 0.1824], ["Ga", 0.5087, 0.75, 0.1824], ["Ga", 0.7413, 0.5, 0.1824], ["As", 0.125, 0.125, 0.1368], ["Sb", 0.375, 0.375, 0.1368], ["As", 0.125, 0.625, 0.1368], ["Sb", 0.375, 0.875, 0.1368], ["As", 0.625, 0.125, 0.1368], ["Sb", 0.875, 0.375, 0.1368], ["As", 0.625, 0.625, 0.1368], ["Sb", 0.875, 0.875, 0.1368], ["Ga", 0.0036, 0.008, 0.0923], ["Ga", 0.2462, 0.2448, 0.0915], ["Ga", 0.007, 0.5056, 0.0932], ["Ga", 0.2417, 0.7473, 0.0937], ["Ga", 0.505, 0.0044, 0.0888], ["Ga", 0.7423, 0.2461, 0.0923], ["Ga", 0.5013, 0.5108, 0.0891], ["Ga", 0.7389, 0.7528, 0.088], ["As", 0.124, 0.3748, 0.0537], ["Sb", 0.3836, 0.1376, 0.0394], ["As", 0.1334, 0.8879, 0.0541], ["Sb", 0.3629, 0.6339, 0.0439], ["As", 0.6433, 0.3847, 0.049], ["Sb", 0.8692, 0.1241, 0.0432], ["As", 0.6179, 0.881, 0.0404], ["Sb", 0.8832, 0.6273, 0.0428], ["Ga", 0.0087, 0.2652, 0.0074], ["Ga", 0.2675, 0.9744, 0.0043], ["Ga", 0.0294, 0.7647, 0.0086], ["Ga", 0.2248, 0.4849, 0.0021], ["Ga", 0.5377, 0.2714, 0.0007], ["Ga", 0.711, 0.0322, 0.9958], ["Ga", 0.4996, 0.7668, 0.9904], ["Ga", 0.8031, 0.4518, 0.0019], ["O", 0.5525, 0.8228, 0.9376], ["O", 0.639, 0.2404, 0.7033], ["O", 0.873, 0.7345, 0.6777], ["O", 0.2607, 0.188, 0.6422], ["O", 0.9117, 0.2053, 0.6336], ["O", 0.7224, 0.6936, 0.4955], ["Ta", 0.8031, 0.857, 0.6528], ["Ta", 0.4754, 0.248, 0.7142], ["Ta", 0.561, 0.3504, 0.7943], ["O", 0.9248, 0.374, 0.9776], ["O", 0.3412, 0.6524, 0.8365], ["O", 0.9726, 0.7441, 0.8094], ["O", 0.6288, 0.0662, 0.6586], ["Ta", 0.3374, 0.7956, 0.666], ["O", 0.9947, 0.6022, 0.9017], ["O", 0.2024, 0.9778, 0.9523], ["O", 0.4563, 0.0953, 0.706], ["Ta", 0.4931, 0.9193, 0.8995], ["O", 0.864, 0.4254, 0.8999], ["Ta", 0.1396, 0.1297, 0.9298], ["O", 0.3309, 0.6515, 0.9295], ["O", 0.7642, 0.9701, 0.9472], ["Ta", 0.8987, 0.9217, 0.9251], ["O", 0.4769, 0.2273, 0.7732], ["O", 0.1505, 0.7247, 0.9755], ["Ta", 0.0239, 0.5924, 0.7797], ["O", 0.1454, 0.571, 0.5734], ["O", 0.6174, 0.5087, 0.8021], ["O", 0.9405, 0.3889, 0.5813], ["O", 0.1712, 0.6444, 0.7787], ["O", 0.8305, 0.0277, 0.6521], ["O", 0.3162, 0.3017, 0.716], ["O", 0.0442, 0.2607, 0.9189], ["O", 0.3566, 0.8493, 0.9795], ["O", 0.3354, 0.4444, 0.8948], ["O", 0.8482, 0.1716, 0.7145], ["Ta", 0.575, 0.9737, 0.7049], ["O", 0.9292, 0.2647, 0.8385], ["Ta", 0.5887, 0.5831, 0.7405], ["O", 0.7222, 0.1329, 0.8909], ["O", 0.2006, 0.7138, 0.6458], ["O", 0.2616, 0.4865, 0.6633], ["Ta", 0.554, 0.341, 0.6106], ["O", 0.5769, 0.6856, 0.57], ["Ta", 0.1789, 0.9185, 0.8551], ["O", 0.9655, 0.5959, 0.7285], ["O", 0.3034, 0.7512, 0.7209], ["O", 0.4326, 0.0221, 0.5057], ["O", 0.6735, 0.7948, 0.6292], ["O", 0.1324, 0.3826, 0.6149], ["Ta", 0.5953, 0.8463, 0.7991], ["O", 0.2697, 0.1589, 0.5022], ["O", 0.3409, 0.8757, 0.8896], ["O", 0.6947, 0.278, 0.6226], ["O", 0.0995, 0.9953, 0.4916], ["O", 0.4728, 0.2211, 0.8713], ["Ta", 0.7462, 0.1735, 0.6661], ["O", 0.07, 0.4329, 0.7792], ["O", 0.2477, 0.9434, 0.5596], ["Ta", 0.3166, 0.7285, 0.7805], ["Ta", 0.2495, 0.9935, 0.5062], ["O", 0.7116, 0.4876, 0.9573], ["Ta", 0.2492, 0.7869, 0.9382], ["O", 0.596, 0.9773, 0.763], ["O", 0.6955, 0.2589, 0.8031], ["O", 0.5548, 0.4952, 0.6082], ["Ta", 0.7903, 0.1911, 0.8421], ["O", 0.76, 0.8401, 0.8065], ["O", 0.1059, 0.0788, 0.5963], ["Ta", 0.3341, 0.3033, 0.8712], ["Ta", 0.714, 0.4758, 0.9016], ["O", 0.0865, 0.412, 0.8643], ["Ta", 0.154, 0.5687, 0.6318], ["Ta", 0.2277, 0.3242, 0.669], ["O", 0.6695, 0.33, 0.8798], ["O", 0.0352, 0.9562, 0.836], ["O", 0.2293, 0.2749, 0.8277], ["O", 0.4409, 0.404, 0.8278], ["Ta", 0.5887, 0.6517, 0.6283], ["O", 0.7368, 0.5867, 0.6419], ["O", 0.2973, 0.9398, 0.6436], ["Ta", 0.0663, 0.4427, 0.5499], ["O", 0.5827, 0.1845, 0.4909], ["Ta", 0.9828, 0.103, 0.7321], ["Ta", 0.9739, 0.35, 0.6381], ["Ta", 0.9047, 0.9014, 0.8069], ["O", 0.5177, 0.6157, 0.9722], ["O", 0.5384, 0.4091, 0.7397], ["Ta", 0.4297, 0.5218, 0.9389], ["O", 0.4568, 0.3089, 0.6536], ["O", 0.0783, 0.3122, 0.6861], ["O", 0.4983, 0.7892, 0.4893], ["O", 0.5473, 0.6096, 0.6863], ["O", 0.5767, 0.9338, 0.8516], ["O", 0.437, 0.8331, 0.7867], ["O", 0.5649, 0.7136, 0.838], ["O", 0.8795, 0.8715, 0.4771], ["O", 0.6379, 0.1632, 0.9737], ["O", 0.3731, 0.127, 0.5726], ["O", 0.7577, 0.6216, 0.8797], ["O", 0.3003, 0.8735, 0.4712], ["O", 0.995, 0.0428, 0.9185], ["O", 0.8824, 0.8302, 0.8765], ["O", 0.5312, 0.5277, 0.5003], ["Ta", 0.947, 0.0444, 0.6061], ["O", 0.4777, 0.8618, 0.6891], ["O", 0.502, 0.062, 0.9229], ["O", 0.8759, 0.0749, 0.5609], ["O", 0.5265, 0.3297, 0.9456], ["O", 0.7442, 0.5484, 0.7261], ["O", 0.0569, 0.1924, 0.7739], ["O", 0.1396, 0.6518, 0.4731], ["O", 0.942, 0.9564, 0.7546], ["O", 0.1622, 0.3472, 0.5225], ["O", 0.2329, 0.8546, 0.8064], ["O", 0.201, 0.0637, 0.8746], ["O", 0.5066, 0.2887, 0.5596], ["Ta", 0.0224, 0.421, 0.9181], ["O", 0.9236, 0.883, 0.6124], ["O", 0.4401, 0.6062, 0.7723], ["Ta", 0.0758, 0.3129, 0.8153], ["O", 0.119, 0.1654, 0.9863], ["O", 0.8582, 0.4055, 0.6721], ["Ta", 0.2614, 0.0587, 0.6059], ["O", 0.5448, 0.5285, 0.8909], ["O", 0.1337, 0.8124, 0.8956], ["O", 0.4308, 0.7122, 0.6318], ["O", 0.2689, 0.2295, 0.9169], ["O", 0.3902, 0.3271, 0.4851], ["O", 0.9498, 0.8364, 0.9672], ["Ta", 0.5777, 0.674, 0.5132], ["Ta", 0.8484, 0.5699, 0.6832], ["O", 0.9168, 0.5473, 0.8222], ["O", 0.987, 0.4984, 0.5064], ["O", 0.0651, 0.0664, 0.6892], ["O", 0.0058, 0.5439, 0.6492], ["Ta", 0.5868, 0.2044, 0.9136], ["O", 0.7206, 0.9027, 0.7014], ["O", 0.1299, 0.4731, 0.956], ["Ta", 0.482, 0.5821, 0.8351], ["Ta", 0.9034, 0.6624, 0.863], ["Ta", 0.4399, 0.1859, 0.5181], ["O", 0.6231, 0.7294, 0.7573], ["O", 0.8326, 0.0532, 0.8214], ["O", 0.3611, 0.4341, 0.9798]]}, "structure_after_r2scan": {"lattice_angstrom": [[11.814, 0.0, 0.0], [0.0, 11.814, 0.0], [0.0, 0.0, 32.385]], "sites_fractional": [["Ga", 0.9908, 0.9596, 0.4533], ["Ga", 0.2384, 0.2992, 0.4731], ["Ga", 0.0404, 0.5468, 0.4544], ["Ga", 0.2247, 0.7525, 0.444], ["Ga", 0.4655, 0.9304, 0.4575], ["Ga", 0.6912, 0.2259, 0.45], ["Ga", 0.4722, 0.4528, 0.4562], ["Ga", 0.7845, 0.7856, 0.4513], ["As", 0.1289, 0.3828, 0.415], ["Sb", 0.368, 0.1113, 0.4124], ["As", 0.1115, 0.873, 0.3997], ["Sb", 0.378, 0.6201, 0.4119], ["As", 0.6088, 0.3694, 0.4069], ["Sb", 0.8716, 0.126, 0.4182], ["As", 0.6302, 0.8759, 0.4104], ["Sb", 0.8745, 0.6212, 0.4099], ["Ga", 0.0076, 0.2511, 0.3686], ["Ga", 0.2399, 0.0019, 0.3629], ["Ga", 0.0001, 0.7393, 0.361], ["Ga", 0.2439, 0.5015, 0.3652], ["Ga", 0.4946, 0.232, 0.3639], ["Ga", 0.7414, 0.0053, 0.3658], ["Ga", 0.514, 0.7477, 0.3658], ["Ga", 0.7383, 0.4983, 0.3647], ["As", 0.125, 0.125, 0.3192], ["Sb", 0.375, 0.375, 0.3192], ["As", 0.125, 0.625, 0.3192], ["Sb", 0.375, 0.875, 0.3192], ["As", 0.625, 0.125, 0.3192], ["Sb", 0.875, 0.375, 0.3192], ["As", 0.625, 0.625, 0.3192], ["Sb", 0.875, 0.875, 0.3192], ["Ga", 0.0087, 0.0, 0.2736], ["Ga", 0.2413, 0.25, 0.2736], ["Ga", 0.0087, 0.5, 0.2736], ["Ga", 0.2413, 0.75, 0.2736], ["Ga", 0.5087, 0.0, 0.2736], ["Ga", 0.7413, 0.25, 0.2736], ["Ga", 0.5087, 0.5, 0.2736], ["Ga", 0.7413, 0.75, 0.2736], ["As", 0.125, 0.375, 0.228], ["Sb", 0.375, 0.125, 0.228], ["As", 0.125, 0.875, 0.228], ["Sb", 0.375, 0.625, 0.228], ["As", 0.625, 0.375, 0.228], ["Sb", 0.875, 0.125, 0.228], ["As", 0.625, 0.875, 0.228], ["Sb", 0.875, 0.625, 0.228], ["Ga", 0.0087, 0.25, 0.1824], ["Ga", 0.2413, 0.0, 0.1824], ["Ga", 0.0087, 0.75, 0.1824], ["Ga", 0.2413, 0.5, 0.1824], ["Ga", 0.5087, 0.25, 0.1824], ["Ga", 0.7413, 0.0, 0.1824], ["Ga", 0.5087, 0.75, 0.1824], ["Ga", 0.7413, 0.5, 0.1824], ["As", 0.125, 0.125, 0.1368], ["Sb", 0.375, 0.375, 0.1368], ["As", 0.125, 0.625, 0.1368], ["Sb", 0.375, 0.875, 0.1368], ["As", 0.625, 0.125, 0.1368], ["Sb", 0.875, 0.375, 0.1368], ["As", 0.625, 0.625, 0.1368], ["Sb", 0.875, 0.875, 0.1368], ["Ga", 0.0024, 0.0088, 0.0923], ["Ga", 0.2463, 0.2438, 0.0919], ["Ga", 0.0052, 0.5074, 0.0936], ["Ga", 0.24, 0.7496, 0.0943], ["Ga", 0.5053, 0.005, 0.0892], ["Ga", 0.7409, 0.2468, 0.0924], ["Ga", 0.5022, 0.5107, 0.09], ["Ga", 0.7386, 0.7534, 0.0884], ["As", 0.124, 0.3759, 0.0549], ["Sb", 0.3821, 0.1359, 0.0389], ["As", 0.1335, 0.889, 0.0537], ["Sb", 0.3617, 0.6334, 0.0447], ["As", 0.6416, 0.3859, 0.0486], ["Sb", 0.8676, 0.1255, 0.0428], ["As", 0.6162, 0.8806, 0.0407], ["Sb", 0.8829, 0.6287, 0.0422], ["Ga", 0.0088, 0.2663, 0.0087], ["Ga", 0.2679, 0.9718, 0.0033], ["Ga", 0.0297, 0.7657, 0.0087], ["Ga", 0.2281, 0.4836, 0.0037], ["Ga", 0.5294, 0.2756, 0.0007], ["Ga", 0.7072, 0.0335, 0.997], ["Ga", 0.4963, 0.76, 0.9926], ["Ga", 0.8027, 0.4531, 0.0023], ["O", 0.5545, 0.8169, 0.9399], ["O", 0.6466, 0.2462, 0.7035], ["O", 0.8816, 0.7379, 0.6764], ["O", 0.2663, 0.1967, 0.6387], ["O", 0.9216, 0.2111, 0.6346], ["O", 0.7247, 0.6994, 0.4943], ["Ta", 0.8099, 0.8614, 0.6533], ["Ta", 0.4833, 0.2529, 0.7148], ["Ta", 0.567, 0.3504, 0.7966], ["O", 0.926, 0.376, 0.9774], ["O", 0.344, 0.6541, 0.8366], ["O", 0.9756, 0.7454, 0.8113], ["O", 0.6415, 0.0687, 0.661], ["Ta", 0.346, 0.8005, 0.6666], ["O", 0.9917, 0.6014, 0.9051], ["O", 0.1996, 0.9801, 0.9521], ["O", 0.4674, 0.0996, 0.7066], ["Ta", 0.4963, 0.9148, 0.9024], ["O", 0.8633, 0.4213, 0.9002], ["Ta", 0.1391, 0.1281, 0.931], ["O", 0.3351, 0.6429, 0.9309], ["O", 0.7586, 0.9703, 0.9482], ["Ta", 0.8949, 0.9256, 0.9266], ["O", 0.4831, 0.23, 0.7736], ["O", 0.1513, 0.721, 0.9762], ["Ta", 0.0266, 0.598, 0.7815], ["O", 0.1464, 0.5817, 0.5727], ["O", 0.6196, 0.5095, 0.8031], ["O", 0.9477, 0.3935, 0.5816], ["O", 0.1741, 0.6495, 0.7784], ["O", 0.8427, 0.0328, 0.6543], ["O", 0.3248, 0.306, 0.7146], ["O", 0.0466, 0.2628, 0.9189], ["O", 0.3566, 0.8493, 0.9777], ["O", 0.338, 0.4435, 0.8955], ["O", 0.8562, 0.178, 0.7164], ["Ta", 0.5846, 0.9767, 0.7071], ["O", 0.9294, 0.2696, 0.8396], ["Ta", 0.5917, 0.5839, 0.741], ["O", 0.723, 0.1337, 0.8927], ["O", 0.2094, 0.7209, 0.6453], ["O", 0.2746, 0.4933, 0.6598], ["Ta", 0.5634, 0.3419, 0.6103], ["O", 0.5854, 0.6877, 0.5702], ["Ta", 0.1879, 0.9162, 0.8569], ["O", 0.9659, 0.6015, 0.7306], ["O", 0.3112, 0.7553, 0.7211], ["O", 0.4345, 0.0273, 0.5044], ["O", 0.6794, 0.7983, 0.6305], ["O", 0.1403, 0.392, 0.6131], ["Ta", 0.6001, 0.8452, 0.8013], ["O", 0.2735, 0.1666, 0.5044], ["O", 0.3444, 0.8734, 0.8905], ["O", 0.7032, 0.2776, 0.6228], ["O", 0.1049, 0.0053, 0.4889], ["O", 0.4738, 0.2183, 0.872], ["Ta", 0.7569, 0.1784, 0.6678], ["O", 0.074, 0.438, 0.7807], ["O", 0.2481, 0.9491, 0.5589], ["Ta", 0.3212, 0.7304, 0.781], ["Ta", 0.2532, 0.9996, 0.5053], ["O", 0.7116, 0.4846, 0.957], ["Ta", 0.2522, 0.775, 0.9384], ["O", 0.6032, 0.9773, 0.7652], ["O", 0.7017, 0.2554, 0.8018], ["O", 0.564, 0.4967, 0.609], ["Ta", 0.7915, 0.1966, 0.8439], ["O", 0.7646, 0.8376, 0.8078], ["O", 0.1112, 0.0817, 0.5976], ["Ta", 0.3351, 0.3011, 0.873], ["Ta", 0.7151, 0.4742, 0.9015], ["O", 0.0867, 0.4163, 0.8663], ["Ta", 0.1616, 0.5762, 0.6307], ["Ta", 0.2406, 0.3316, 0.667], ["O", 0.6705, 0.3282, 0.8772], ["O", 0.0405, 0.9505, 0.8388], ["O", 0.2312, 0.2783, 0.8291], ["O", 0.4433, 0.4035, 0.8283], ["Ta", 0.5953, 0.6542, 0.6278], ["O", 0.7436, 0.5911, 0.6425], ["O", 0.3074, 0.9447, 0.6434], ["Ta", 0.0712, 0.4508, 0.549], ["O", 0.5852, 0.1887, 0.4888], ["Ta", 0.988, 0.1062, 0.736], ["Ta", 0.984, 0.3567, 0.6379], ["Ta", 0.9077, 0.9054, 0.8101], ["O", 0.5196, 0.6084, 0.9727], ["O", 0.545, 0.4104, 0.7412], ["Ta", 0.4366, 0.5088, 0.941], ["O", 0.4663, 0.3101, 0.6534], ["O", 0.0913, 0.3228, 0.6847], ["O", 0.5012, 0.7955, 0.4888], ["O", 0.5535, 0.6116, 0.6867], ["O", 0.5807, 0.9279, 0.8543], ["O", 0.4426, 0.8337, 0.7873], ["O", 0.5676, 0.7103, 0.8384], ["O", 0.8853, 0.8741, 0.4765], ["O", 0.6347, 0.1681, 0.974], ["O", 0.3834, 0.1257, 0.5726], ["O", 0.7591, 0.6205, 0.8806], ["O", 0.3007, 0.8769, 0.471], ["O", 0.9922, 0.0462, 0.9193], ["O", 0.8819, 0.8319, 0.8782], ["O", 0.5353, 0.5359, 0.4979], ["Ta", 0.9524, 0.0515, 0.6061], ["O", 0.4865, 0.8674, 0.6895], ["O", 0.5044, 0.0597, 0.9243], ["O", 0.8811, 0.0874, 0.5616], ["O", 0.5273, 0.3365, 0.9442], ["O", 0.7474, 0.5497, 0.7256], ["O", 0.0587, 0.1977, 0.7767], ["O", 0.1414, 0.6508, 0.4719], ["O", 0.9473, 0.9583, 0.7577], ["O", 0.1685, 0.3596, 0.5207], ["O", 0.2386, 0.8576, 0.8066], ["O", 0.2021, 0.0636, 0.8749], ["O", 0.5143, 0.2903, 0.5594], ["Ta", 0.0213, 0.4214, 0.9212], ["O", 0.923, 0.8901, 0.6107], ["O", 0.4421, 0.6064, 0.7725], ["Ta", 0.0777, 0.3208, 0.8181], ["O", 0.1174, 0.1668, 0.9867], ["O", 0.8668, 0.4107, 0.6719], ["Ta", 0.2693, 0.0607, 0.605], ["O", 0.5463, 0.5269, 0.891], ["O", 0.1408, 0.8036, 0.8949], ["O", 0.4385, 0.7162, 0.6322], ["O", 0.271, 0.2274, 0.9183], ["O", 0.3952, 0.3316, 0.4846], ["O", 0.9501, 0.8398, 0.9676], ["Ta", 0.5812, 0.6807, 0.5126], ["Ta", 0.8546, 0.5734, 0.684], ["O", 0.9216, 0.5494, 0.8246], ["O", 0.9866, 0.5031, 0.5063], ["O", 0.0763, 0.0759, 0.6943], ["O", 0.015, 0.5497, 0.6502], ["Ta", 0.5884, 0.2019, 0.9148], ["O", 0.73, 0.905, 0.7027], ["O", 0.1328, 0.4717, 0.9576], ["Ta", 0.483, 0.5797, 0.8363], ["Ta", 0.9052, 0.664, 0.8653], ["Ta", 0.4457, 0.1909, 0.5173], ["O", 0.6268, 0.7293, 0.7585], ["O", 0.8366, 0.0551, 0.8248], ["O", 0.363, 0.4249, 0.9819]]}, "definitions": "The barrier for holes is the channel's valence edge less the insulator's, and that for electrons is the insulator's conduction edge less the channel's. By our own rule, the glass's valence edge passes over one filled level for every 20 anions, which in oxides usually puts it 0.2 to 0.7 eV under the highest, and with nitrogen can put it further. Its conduction edge passes over up to as many empty levels that are spread over fewer than ten atoms.", "run_times": ["r²SCAN and HSE06 on the channel's crystal in our DFT code (8 atoms): 91 s on 16 vCPUs (AMD EPYC).", "melt, quench and vibrations of the glass with PET-MAD, 6 runs (98 atoms): 900 to 1,981 s each on 4 vCPUs (AMD EPYC, Intel Xeon).", "r²SCAN relaxation of the glass in our DFT code, 6 runs (98 atoms): 135 to 507 s each on 16 vCPUs (AMD EPYC, Intel Xeon).", "levels of the glass in our DFT code, once with HSE06 and twice with dielectric-dependent PBE0, 6 runs (98 atoms): 205 to 414 s each on 16 vCPUs (AMD EPYC).", "melt and quench of the insulator on the channel with PET-MAD, 10 runs (233 atoms): 555 to 1,375 s each on 16 vCPUs (AMD EPYC, Intel Xeon).", "r²SCAN relaxation of the stack in our DFT code, 10 runs (233 atoms): 242 to 580 s each on 16 vCPUs (AMD EPYC, Intel Xeon)."]}